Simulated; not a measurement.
{"fragment": "CCHCH2CCCH2CHC", "formula": "C8H6", "face": "Ir(211)", "about": "Part of a network of reactions for the thermal atomic layer deposition of Ir on itself. The slab was cut from the crystal at rev-vdW-DF2's lattice (a = 3.859 Å), and is 8.5 Å thick, with its lowest 50% of atoms held. It has (111) terraces three atoms wide, between (100) steps. In rev-vdW-DF2's tests of this slab with Cl, CO and an adatom, a finer k-mesh than the energies' moved an energy of adsorption by up to 0.008 eV (0.4%), a wider cell (where the site was the same) by 0.009 eV (0.5%), and more held layers by 0.02 eV (1.2%), where the percentages are of those energies' mean size.", "method": "Plane-wave PAW DFT. rev-vdW-DF2 made the structures and vibrations, from starts that learned potentials proposed, and r²SCAN+rVV10, optB88-vdW and RPBE are single points on those structures. optB88-vdW is close kin to rev-vdW-DF2, so their agreement shows little, and RPBE has no dispersion, so it binds large fragments too weakly. A star marks what is adsorbed. Each fragment is alone in its cell on a clean face, where a film that grows is crowded and rough. Energies are electronic, with no zero-point energy unless they say so. The slab is Ir72, with its lowest 36 atoms held, in a cell of 1.09 nm² by 25 Å, with a dipole correction. Its k-mesh is 2×2 shifted for structures and 3×3 shifted for energies, which are extrapolated from a Gaussian smearing of 0.2 eV. Each energy had a search for lower electronic states. rev-vdW-DF2's also tested for a magnet, and the other methods have spin only where it found one. Free molecules and solids were relaxed in rev-vdW-DF2 too, in cells and meshes of their own, and each method has one cutoff for them and the slab. Atoms count as bonded within 1.22 times the sum of their covalent radii plus 0.1 Å, and hollows of different stacking aren't told apart. Wavenumbers are with the slab held still, so by the reduced mass the stretch of a bond to one of its atoms is too low, by up to about half where that atom is much the lighter.", "search": "The learned potential PET-MAD relaxed 112 starts, which were made by docking it at random sites. It then tried 96 changes to the lowest. Another learned potential relaxed 144 more starts. DFT relaxed 5 of the proposed structures.", "known_errors": ["Against 9 binding energies of H, O and small molecules on Ru, Rh and Ir, derived from measurements, the mean absolute error was 0.33 eV (29% of the mean size) in rev-vdW-DF2, 0.49 (43%) in r²SCAN+rVV10, 0.33 (29%) in optB88-vdW and 0.29 (25%) in RPBE. In rev-vdW-DF2, all of them were too strong. RPBE's error is mostly that of NH₃ and two alkanes, which it binds too weakly or not at all. In rev-vdW-DF2, 7 differences between them of over 0.2 eV (0.61 on average) were 25% off, and 100% had the right sign. So rev-vdW-DF2 missed our pass mark (0.2 eV and 25%, with differences under 50% off and 85% right in sign). Trends between faces are barely tested. No measured case had a halogen, a precursor or a large ligand, or was on Mo or a compound.", "A random 75 early fragments were searched again, about three times as hard and from another seed. In rev-vdW-DF2 that found a state over 0.1 eV lower (3% of a mean formation energy) in 6 of them, by at most 0.8 eV. The larger ones among them had had about 50 to 65 starts on PET-MAD, where later ones have 112."], "first_starts_that_became_something_else_on_PET-MAD": {"CCHCH2CCCH2CC* + H*": 3, "cyclo[CCCH2CHCCCHCH2]*": 2, "cyclo[C(CH2CHC)CCH2CHC]*": 1, "cyclo[C(CH2CHC)CCH2CH(C)]*": 1, "others": 1}, "formation_energy_eV": {"reaction": "8 CH4(g) → CCHCH2CCCH2CHC* + 13 H2(g)", "rev-vdW-DF2": 7.06, "r²SCAN+rVV10": 7.7, "optB88-vdW": 7.42, "RPBE": 10.32, "range": "3.26 eV, 40% of their mean size (0.64 eV without RPBE)", "signs": "agree"}, "in_rev-vdW-DF2": {"bonded": "C to 3 Ir; C to 1 Ir (×2); C to 2 Ir (×3)", "bonds_to_the_slab_Å": {"C1–Ir(s)": [2.0, 2.01, 2.15], "C2–Ir(s)": [2.3], "C7–Ir(s)": [2.1, 2.12], "C8–Ir(s)": [2.12, 2.14], "C12–Ir(s)": [2.24], "C14–Ir(s)": [1.94, 1.96]}, "own_bonds_Å": {"C1–C2": 1.41, "C2–C4": 1.52, "C4–C7": 1.52, "C7–C8": 1.46, "C8–C9": 1.52, "C9–C12": 1.53, "C12–C14": 1.46}, "bader_charge_e": -0.9, "bader_charges_e": {"C1": -0.39, "C2": -0.05, "C4": 0.05, "C7": -0.21, "C8": -0.21, "C9": 0.05, "C12": -0.07, "C14": -0.31}, "work_function_eV": {"clean": 5.53, "with_it": 4.71}, "d_band_centre_of_the_bonded_atoms_when_clean_eV": -2.11, "largest_move_of_a_slab_atom_Å": 0.17, "wavenumbers_cm-1": "176 235 256 287 295 342 356 378 390 421 430 490 527 546 612 642 691 807 815 864 900 907 932 967 1045 1089 1128 1143 1180 1186 1231 1241 1282 1367 1382 1401 2878 2885 2930 2944 2958 3019", "poses_and_their_eV_above_it_on_the_structures_mesh": [["C to 3 Ir; C to 1 Ir (×2); C to 2 Ir (×3)", 0.0], ["C to 3 Ir (×2); C to 1 Ir (×2); C to 2 Ir (×2)", 0.15], ["C to 2 Ir (×3); C to 1 Ir; C to 3 Ir", 0.16], ["C to 3 Ir; C to 1 Ir; C to 2 Ir (×3)", 0.24], ["C to 3 Ir; C to 1 Ir (×3); C to 2 Ir", 0.28]], "structure_Å": "C1 0.00 0.00 0.85; C2 -1.21 -0.21 1.54; H3 -1.54 0.56 2.25; C4 -1.79 -1.59 1.78; H5 -2.88 -1.47 1.92; H6 -1.40 -1.97 2.75; C7 -1.54 -2.62 0.69; C8 -0.40 -3.53 0.67; C9 0.70 -3.51 1.73; H10 0.86 -2.48 2.10; H11 0.40 -4.13 2.60; C12 2.01 -4.05 1.15; H13 2.83 -4.09 1.88; C14 1.84 -5.33 0.45; Ir(s) 0.83 -1.05 -0.64; Ir(s) -1.46 0.64 -0.59; Ir(s) 1.08 1.48 0.03; Ir(s) -1.72 -1.95 -1.32; Ir(s) -3.17 -3.75 -0.01; Ir(s) 0.36 -3.61 -1.32; Ir(s) -1.08 -5.42 0.00; Ir(s) 2.83 -2.84 -0.55; Ir(s) 2.56 -5.40 -1.37; Ir(s) 1.08 -7.08 0.07"}, "run_times": ["a search for a fragment's poses with the learned potential PET-MAD (86 atoms): 1,109 s on 16 vCPUs (Intel Xeon).", "relaxations with a learned potential, and not DFT (86 atoms): 30 s on one shared H100.", "rev-vdW-DF2 relaxation of a slab, 6 runs (72 to 86 atoms): 37 to 295 s each on 16 vCPUs (AMD EPYC, Intel Xeon).", "rev-vdW-DF2 single point on a slab, with a search for lower electronic states, 3 runs (72 to 86 atoms): 23 to 520 s each on 16 vCPUs (AMD EPYC, Intel Xeon).", "r²SCAN+rVV10 single point on a slab, with a search for lower electronic states, 2 runs (72 to 86 atoms): 120 to 243 s each on 16 vCPUs (AMD EPYC, Intel Xeon).", "optB88-vdW single point on a slab, with a search for lower electronic states, 2 runs (72 to 86 atoms): 48 to 59 s each on 16 vCPUs (AMD EPYC).", "RPBE single point on a slab, with a search for lower electronic states, 2 runs (72 to 86 atoms): 37 to 76 s each on 16 vCPUs (AMD EPYC, Intel Xeon).", "rev-vdW-DF2 force constants of an adsorbate by finite differences in the DFT code, 3 runs (86 atoms): 410 to 971 s each on 16 vCPUs (AMD EPYC, Intel Xeon)."]}